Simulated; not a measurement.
{"formula": "BiCu3Ni4O12", "space_group": "Im-3", "property": "magnetocrystalline anisotropy and orbital moments", "method": {"name": "r²SCAN with spin–orbit coupling, by second variation with a local stand-in for r²SCAN's exchange–correlation kernel in the spins' response", "program": "dft", "known_error": "On 20 ferromagnetic metals in our tests, given their measured structures and orders, it had the measured easy direction for 15 and the anisotropy constant within a factor of two for 10, but another order can reverse its sign."}, "notes": ["The finest k-mesh has 216 points, with 111 empty bands and a smearing of 0.1 eV.", "By its cubic symmetry the crystal has no anisotropy of second order.", "The remaining notes are on the crystal's structure and ground state.", "r²SCAN+U can choose the wrong magnetic order, or give one to a crystal that really has none."], "caution": "The crystal's structure or ground state is in some doubt; see the notes after the results.", "values": {"anisotropy_constant_MJ_per_m3": null}, "structure": {"cell": {"a": 7.234}, "sites": [["Bi", "2a", 0, 0, 0], ["Cu", "6b", 0, 0.5, 0.5], ["Ni", "8c", 0.25, 0.25, 0.25], ["O", "24g", 0, 0.1735, 0.3107]], "relaxed_in": "r²SCAN+U (U = 3 eV on Cu and 2.4 eV on Ni)", "starting_structure": "a calculated one from the Alexandria database"}, "ground_state": {"method": "r²SCAN+U", "program": "dft", "energy_above_hull_meV_per_atom": 56, "magnetic_order": "ferromagnetic"}, "notes_on_the_results": {"notes": ["None of the figures below is given as a value, since it is an oxide or a halide that comes out as a metal, which is often false and then spoils the anisotropy.", "Spin–orbit coupling is added to the collinear state by second variation. In r²SCAN the spin moments within atomic spheres are Cu 0.06, Ni 0.94 μB. This calculation leaves out the U, so its moments and gap differ from the ground state's. The net spin moment gives μ₀M = 0.25 T.", "Orbital moments within atomic spheres, in second variation, with the spins along a, and positive where parallel to the atom's spin: Cu 0.003; Ni 0.039 μB.", "The remaining notes are on the crystal's structure and ground state.", "The Ni ions lie on a symmetry axis and, by a rough count from the net moment, may have their d level partly filled, and no run started from a Jahn–Teller distortion that alternates from ion to ion. So r²SCAN+U could have missed a gap that needs such a distortion, or an order of the orbitals or charges.", "The crystal comes out as a metal with its U, which suits insulators: a U favours moments, and an order of charges or orbitals that would open a gap can be missed."]}, "run_times": {"this_property": ["r²SCAN single point with force-theorem magnetic anisotropy (20 atoms, 6×6×6 k-mesh, spin-polarised): 26 s on 16 vCPUs (AMD EPYC)."]}}